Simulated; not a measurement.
{"material": "amorphous SiO₂/largely crystalline HfO₂ with an oxide layer of 75% Ba and 25% Sc", "family": "dipole layers between amorphous silica and largely crystalline hafnia", "design": {"dopant": "Ba", "codopant": "Sc", "share": 25}, "added_cations_1e14_per_cm2": {"Ba": 5.44, "Sc": 1.81}, "method": "Learned potentials made this structure. NEP89 quenched the two films, and PET-MAD relaxed them, and then, with every mass set to 25 u, melted the middle of the stack at 5000 K, held it at 3200 K for 4.5 ps, cooled it to 1400 K in 9 ps and then to 100 K, and relaxed it. r²SCAN at 500 eV (PAW, Γ point, dipole correction) then relaxed it for up to 12 steps, towards 0.12 eV/Å. Atoms tagged 0 stayed where the potentials put them, and those tagged 2 moved as one body. The undoped stacks' and crystalline oxides' values were calculated beforehand in the DFT code, with the same PAW files. A threshold shift is the vacuum step of a blank, which is the same stack with a layer of HfO₂, less this stack's.", "check_against_measurements": "This method missed its check: for six elements, differences between mean shifts were 0.32 V off, where 0.25 was allowed and predicting no change gives 0.44. That supports a large change's direction, and not its size. The other quantities are unchecked. No measured shift was compared for Ba. Measured with Sc alone, in other stacks: −0.05 V for a whole film of its oxide, with fixed charge taken out (Adachi et al., ECS Transactions 11(4), 157, 2007).", "limits": "There is no silicon channel, gate metal or fixed charge, and the layer was put at the interface by hand. The potentials have no explicit long-range electrostatics. PET-MAD's energies favour large dipoles more than r²SCAN's do, so it probably exaggerates differences between layers. The slab's free faces can set its gap. The melt's height is fixed by an assumed volume for each oxide, which the added thickness mostly repeats.", "note": "This is one small glass. Its step scatters from glass to glass by 0.6 to 1.2 V, depending on the layer, so only the mean of many is a prediction. A state's shares are as the DFT code divides it among the atoms, and another division would give other shares.", "zero_of_the_shifts": "The blank only adds HfO₂ to HfO₂, which should shift nothing, yet its vacuum step lies 0.26 ± 0.05 V from that of the stack with no layer, for an unknown cause. So the zero of these shifts is unsure by about that much, and those from the blank were mostly more negative than the measured ones.", "threshold_shift_of_all_cells_V": {"mean": -1.13, "standard_error": 0.088, "cells": 126, "mean_from_the_stack_with_no_layer": -0.873}, "r2SCAN": {"vacuum_step_hafnia_less_silica_eV": -0.257, "slab_gap_eV": 3.814, "highest_filled_state_shares": {"Si": 0.0, "O": 0.94, "Hf": 0.06, "Ba": 0.0, "Sc": 0.0}, "lowest_empty_state_shares": {"Si": 0.01, "O": 0.39, "Hf": 0.46, "Ba": 0.03, "Sc": 0.11}, "threshold_shift_V": -1.825, "largest_force_left_eV_per_angstrom": 0.055, "dopants": {"Ba": {"effective_coordination_number": 6.31, "oxygen_bond_angstrom": 2.763, "share_of_its_oxygens_on_Si": 0.64, "share_of_its_oxygens_on_Hf": 0.45}, "Sc": {"effective_coordination_number": 4.85, "oxygen_bond_angstrom": 2.077, "share_of_its_oxygens_on_Si": 0.4, "share_of_its_oxygens_on_Hf": 0.7}}, "Si_O_Si_bridges": 42, "oxygens_on_one_Si": 13, "O_O_bonds": 0}, "structure_from_the_learned_potentials": {"cell_angstrom": [10.5, 10.5, 29.0], "elements": "Si Si Si O O Si O Si O O O O O Si O Si O Si O O O Si O O Si O O O O O Si Si Si O Si Si O Si O O O O Si O Si O O O O O Si Si O O O Si Si O O O Si O O Si O O O O O O O O Hf O O O Hf O O O O O O O O O O O Hf Hf O O O O Hf O Hf Hf Hf Hf Hf O O O O Hf O Hf O Hf Hf O O O O Hf O O Hf O Hf Hf Hf O O Hf Hf O Hf Hf O O O O Hf O O O O O O O O O Ba Ba O O O Sc O O O Sc O O Ba Ba Ba Ba O", "tags": "10000010011110101010001000001111110011000001101000111111111011110110100012221221221222211111122111212121121212221121112221122111221221211122122111111111111111111", "positions_angstrom": [[4.529, 6.225, 11.576], [4.351, 6.326, 8.637], [2.448, 8.462, 7.788], [2.838, 4.144, 5.948], [7.627, 9.33, 5.09], [5.653, 1.527, 7.537], [5.118, 0.813, 8.874], [7.677, 0.293, 5.785], [6.146, 0.677, 6.218], [9.214, 5.684, 15.019], [7.948, 8.003, 11.828], [3.777, 6.379, 10.139], [0.244, 1.714, 14.009], [7.079, 5.138, 5.89], [9.48, 10.047, 18.92], [1.261, 4.443, 6.198], [5.802, 5.226, 11.335], [0.442, 7.311, 6.139], [3.787, 10.485, 10.961], [1.574, 8.473, 6.405], [0.241, 3.421, 5.397], [9.214, 2.897, 5.713], [7.827, 5.673, 12.696], [8.537, 1.519, 5.054], [8.112, 7.9, 5.72], [5.745, 7.101, 8.479], [7.882, 7.853, 7.341], [10.353, 6.924, 7.59], [9.468, 3.884, 9.76], [0.612, 1.454, 10.995], [0.248, 7.338, 9.096], [9.628, 0.867, 11.065], [7.023, 6.622, 11.501], [0.595, 5.99, 9.893], [7.291, 6.694, 8.33], [4.309, 4.074, 6.626], [3.033, 2.387, 11.66], [9.504, 8.283, 11.422], [3.362, 9.729, 8.136], [4.557, 2.524, 6.939], [8.149, 4.062, 5.329], [8.451, 0.153, 7.202], [8.473, 1.536, 8.071], [9.562, 8.108, 9.817], [3.656, 0.293, 9.34], [7.405, 5.312, 7.482], [1.471, 8.388, 9.071], [3.285, 7.091, 7.702], [7.002, 2.208, 8.141], [9.685, 7.836, 5.286], [4.004, 1.174, 12.171], [8.062, 4.92, 14.13], [7.617, 6.361, 9.916], [3.453, 6.114, 12.728], [6.786, 4.836, 15.116], [3.665, 0.963, 18.148], [1.916, 2.248, 10.502], [8.865, 1.114, 9.624], [4.607, 2.3, 18.358], [4.376, 4.826, 8.061], [9.184, 1.886, 13.872], [5.588, 7.476, 11.879], [1.564, 3.775, 10.231], [0.363, 4.454, 9.33], [0.984, 4.418, 7.818], [2.534, 1.461, 9.223], [9.728, 9.875, 11.609], [9.368, 2.627, 7.311], [8.745, 1.543, 12.278], [7.318, 6.586, 5.156], [1.026, 5.926, 5.56], [5.529, 4.662, 5.701], [0.83, 10.22, 19.807], [3.806, 6.476, 22.124], [6.294, 1.229, 23.883], [3.806, 9.975, 22.125], [6.199, 2.951, 19.529], [6.336, 6.476, 21.926], [1.089, 6.472, 21.947], [8.41, 1.053, 15.09], [6.293, 4.727, 23.88], [3.494, 1.222, 23.943], [5.561, 1.18, 20.332], [8.733, 8.223, 23.946], [1.048, 4.722, 23.903], [6.293, 8.232, 23.876], [9.063, 2.969, 22.131], [7.505, 7.495, 16.74], [6.192, 9.882, 19.784], [1.312, 8.396, 16.528], [2.664, 6.389, 19.27], [10.144, 4.655, 20.309], [5.299, 6.988, 18.128], [6.335, 9.982, 21.922], [2.345, 6.473, 23.526], [3.569, 8.159, 16.627], [0.755, 6.205, 19.647], [7.598, 5.327, 16.994], [10.181, 1.22, 22.426], [8.909, 8.122, 18.418], [7.586, 9.974, 23.511], [9.732, 9.212, 16.614], [1.09, 9.974, 21.945], [1.72, 8.954, 18.433], [4.628, 10.024, 18.288], [2.345, 2.971, 23.526], [7.495, 8.337, 19.902], [10.178, 4.72, 22.429], [8.017, 6.117, 18.902], [7.586, 6.473, 23.513], [2.345, 9.973, 23.527], [9.062, 9.971, 22.129], [10.386, 8.063, 20.203], [1.529, 9.781, 15.18], [6.338, 2.972, 21.923], [9.991, 3.047, 18.977], [3.391, 0.743, 13.629], [8.04, 2.282, 18.918], [7.586, 2.97, 23.512], [3.493, 8.223, 23.942], [4.924, 4.725, 22.407], [0.38, 5.007, 16.349], [6.326, 6.54, 19.823], [1.09, 2.967, 21.944], [3.809, 2.974, 22.127], [5.737, 8.642, 16.823], [8.957, 0.521, 17.198], [1.524, 3.752, 15.448], [4.923, 8.227, 22.405], [4.926, 1.225, 22.406], [3.25, 1.138, 16.583], [1.049, 8.224, 23.903], [8.732, 4.72, 23.944], [1.044, 4.449, 18.22], [10.179, 8.223, 22.428], [5.4, 4.735, 20.248], [7.106, 9.976, 17.791], [10.457, 1.689, 17.473], [1.05, 1.224, 23.903], [8.736, 1.219, 23.945], [10.457, 1.472, 20.27], [9.063, 6.472, 22.134], [3.492, 4.724, 23.941], [2.49, 0.797, 19.239], [3.552, 8.537, 13.838], [3.635, 4.629, 17.509], [5.849, 9.311, 15.036], [9.163, 4.146, 17.224], [4.965, 8.296, 20.291], [3.528, 8.054, 18.733], [6.275, 4.201, 17.839], [5.513, 1.631, 12.37], [8.619, 3.425, 13.824], [1.867, 1.262, 15.067], [10.443, 6.878, 17.821], [10.458, 7.516, 12.428], [5.712, 1.507, 14.941], [7.179, 3.231, 10.772], [8.559, 8.41, 14.408], [1.086, 5.243, 12.763], [1.338, 6.663, 15.56]]}, "structure_after_r2SCAN": {"cell_angstrom": [10.5, 10.5, 29.0], "elements": "Si Si Si O O Si O Si O O O O O Si O Si O Si O O O Si O O Si O O O O O Si Si Si O Si Si O Si O O O O Si O Si O O O O O Si Si O O O Si Si O O O Si O O Si O O O O O O O O Hf O O O Hf O O O O O O O O O O O Hf Hf O O O O Hf O Hf Hf Hf Hf Hf O O O O Hf O Hf O Hf Hf O O O O Hf O O Hf O Hf Hf Hf O O Hf Hf O Hf Hf O O O O Hf O O O O O O O O O Ba Ba O O O Sc O O O Sc O O Ba Ba Ba Ba O", "tags": "10000010011110101010001000001111110011000001101000111111111011110110100012221221221222211111122111212121121212221121112221122111221221211122122111111111111111111", "positions_angstrom": [[4.593, 6.3, 11.549], [4.351, 6.326, 8.637], [2.448, 8.462, 7.788], [2.838, 4.144, 5.948], [7.627, 9.33, 5.09], [5.653, 1.527, 7.537], [5.126, 0.801, 8.859], [7.677, 0.293, 5.785], [6.146, 0.677, 6.218], [9.421, 5.706, 14.725], [7.993, 8.072, 11.774], [3.773, 6.376, 10.136], [0.284, 2.331, 13.91], [7.079, 5.138, 5.89], [9.671, 10.342, 18.709], [1.261, 4.443, 6.198], [5.848, 5.298, 11.303], [0.442, 7.311, 6.139], [3.759, 10.569, 10.933], [1.574, 8.473, 6.405], [0.241, 3.421, 5.397], [9.214, 2.897, 5.713], [7.998, 5.68, 12.427], [8.537, 1.519, 5.054], [8.112, 7.9, 5.72], [5.745, 7.101, 8.479], [7.882, 7.853, 7.341], [10.353, 6.924, 7.59], [9.419, 3.869, 9.674], [0.728, 1.42, 10.934], [0.216, 7.381, 9.089], [9.693, 0.975, 11.027], [7.088, 6.696, 11.416], [0.47, 6.016, 9.886], [7.291, 6.694, 8.33], [4.309, 4.074, 6.626], [3.151, 2.543, 11.471], [9.517, 8.409, 11.329], [3.362, 9.729, 8.136], [4.557, 2.524, 6.939], [8.149, 4.062, 5.329], [8.451, 0.153, 7.202], [8.473, 1.536, 8.071], [9.564, 8.28, 9.719], [3.646, 0.329, 9.305], [7.405, 5.312, 7.482], [1.495, 8.361, 9.082], [3.285, 7.091, 7.702], [7.002, 2.208, 8.141], [9.685, 7.836, 5.286], [4.064, 1.33, 12.066], [8.11, 5.116, 13.933], [7.7, 6.412, 9.866], [3.567, 6.244, 12.742], [6.865, 5.454, 14.891], [3.895, 1.246, 17.856], [1.958, 2.317, 10.409], [8.911, 1.139, 9.597], [4.889, 2.563, 17.973], [4.376, 4.826, 8.061], [9.221, 2.158, 13.784], [5.65, 7.57, 11.725], [1.502, 3.823, 10.203], [0.303, 4.482, 9.299], [0.984, 4.418, 7.818], [2.561, 1.527, 9.118], [9.646, 10.001, 11.632], [9.368, 2.627, 7.311], [8.879, 1.781, 12.19], [7.318, 6.586, 5.156], [1.026, 5.926, 5.56], [5.529, 4.662, 5.701], [1.07, 10.528, 19.488], [4.054, 6.766, 21.771], [6.541, 1.52, 23.53], [4.054, 10.266, 21.772], [6.467, 3.217, 19.158], [6.584, 6.767, 21.573], [1.337, 6.762, 21.594], [8.6, 1.156, 14.938], [6.54, 5.018, 23.527], [3.742, 1.512, 23.59], [5.791, 1.475, 19.972], [8.981, 8.514, 23.593], [1.296, 5.013, 23.55], [6.541, 8.523, 23.523], [9.311, 3.259, 21.778], [7.782, 7.792, 16.461], [6.409, 10.172, 19.437], [1.478, 8.698, 16.236], [2.937, 6.663, 18.92], [10.374, 4.943, 19.96], [5.519, 7.234, 17.758], [6.583, 10.273, 21.569], [2.593, 6.764, 23.173], [3.715, 8.43, 16.29], [1.045, 6.473, 19.344], [7.883, 5.627, 16.723], [10.428, 1.511, 22.073], [9.194, 8.395, 18.165], [7.834, 10.264, 23.158], [9.957, 9.458, 16.466], [1.338, 10.264, 21.592], [1.938, 9.247, 18.135], [4.831, 10.304, 17.943], [2.593, 3.262, 23.173], [7.696, 8.625, 19.555], [10.426, 5.011, 22.076], [8.225, 6.39, 18.609], [7.834, 6.764, 23.16], [2.593, 10.264, 23.174], [9.31, 10.262, 21.776], [10.632, 8.323, 19.87], [1.562, 10.119, 14.915], [6.586, 3.262, 21.57], [10.351, 3.351, 18.634], [3.448, 1.017, 13.529], [8.323, 2.431, 18.47], [7.834, 3.261, 23.159], [3.741, 8.514, 23.59], [5.172, 5.016, 22.054], [0.633, 5.307, 16.081], [6.523, 6.838, 19.488], [1.338, 3.258, 21.591], [4.056, 3.265, 21.774], [6.003, 8.889, 16.51], [9.129, 0.881, 17.062], [1.868, 4.102, 15.225], [5.171, 8.517, 22.052], [5.174, 1.516, 22.053], [3.397, 1.424, 16.324], [1.297, 8.515, 23.55], [8.98, 5.011, 23.591], [1.358, 4.688, 17.932], [10.427, 8.514, 22.075], [5.655, 4.995, 19.866], [7.285, 10.276, 17.453], [10.776, 1.931, 17.122], [1.298, 1.515, 23.55], [8.984, 1.51, 23.592], [10.708, 1.778, 19.93], [9.311, 6.763, 21.781], [3.74, 5.015, 23.588], [2.754, 1.101, 18.98], [3.669, 8.777, 13.591], [3.945, 4.932, 17.111], [6.031, 9.548, 14.734], [9.451, 4.431, 16.997], [5.182, 8.582, 19.932], [3.746, 8.346, 18.364], [6.587, 4.411, 17.472], [5.597, 1.708, 12.213], [8.24, 3.482, 13.848], [1.904, 1.609, 14.96], [10.701, 7.09, 17.532], [10.567, 7.674, 12.25], [5.801, 1.729, 14.813], [7.164, 3.286, 10.722], [8.814, 8.825, 14.252], [1.193, 5.402, 12.65], [1.427, 6.994, 15.202]]}, "run_times": ["melt and quench of 2 cells with the learned potential PET-MAD, 64 runs (161 atoms): 2,143 to 4,355 s each on 4 vCPUs (AMD EPYC, Intel Xeon).", "r²SCAN relaxation, 127 runs (161 atoms): 105 to 1,159 s each on 16 vCPUs (AMD EPYC, Intel Xeon).", "HSE06 single point, 4 runs (161 atoms): 403 to 1,160 s each on 16 vCPUs (AMD EPYC, Intel Xeon)."]}